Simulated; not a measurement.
{"formula": "La3Cu2Sn2", "space_group": "Immm", "property": "surface energy and work function", "of": {"face": "(1 0 1)", "terminations": ["La, with La at 0.79 Å and Sn at 1.57 Å beneath it as cut", "La, with Sn at 0.79 Å beneath it as cut"]}, "method": {"name": "r²SCAN on a slab", "program": "dft", "known_error": "In our r²SCAN tests on four faces of Fe and Ni, work functions were 0.25 to 1.0 eV too low, and Fe's mean surface energy matched measurement; other magnets' are untested."}, "notes": ["The slab was started in the crystal's magnetic order, and no other was tried at the face.", "The surface stress is rough: in our test on one face of a metal, it went from 0.8 to 1.9 N/m with the mesh and the thickness.", "The cut breaks 13.5 La–Cu (3.18 to 3.40 Å), 13.5 La–Sn (3.29 to 3.45 Å) and 4.5 La–La (4.12 Å) bonds per nm², for the two new faces together.", "The slab's two sides differ, so its energy and stress are their means, and any pair of numbers is in the order of the terminations.", "The slab is bare and stoichiometric. A learned potential (PET-OMat) chose its cut and starting positions, from which r²SCAN relaxed it, with its middle held. A reconstruction may have been missed, and no other thickness was tried.", "The values leave out spin–orbit coupling."], "caution": "The crystal's structure or ground state is in some doubt; see the notes after the results.", "structure": {"cell": {"a": 4.463, "b": 4.538, "c": 19.081}, "sites": [["La", "2a", 0, 0, 0], ["La", "4j", 0.5, 0, 0.3185], ["Cu", "4i", 0, 0, 0.4371], ["Sn", "4j", 0.5, 0, 0.1379]], "relaxed_in": "r²SCAN", "starting_structure": "a calculated one from the Alexandria database", "slab": {"atoms": 21, "thickness_A": 13.0, "surface_cell": {"a": 4.54, "b": 10.06, "gamma": 103.0}}}, "values": {"mean_surface_energy_J_per_m2": 1.05, "work_function_eV": [2.77, 2.77], "mean_tensile_surface_stress_averaged_over_directions_N_per_m": 0.7, "outer_atoms_move_out_from_slab_middle_A": [{"La": -0.55}, {"La": -0.2}]}, "ground_state": {"method": "r²SCAN", "program": "dft", "energy_above_hull_meV_per_atom": 58, "magnetic_order": "ferromagnetic", "kind_of_order_is_decided_in_this_method": false}, "notes_on_the_results": {"notes": ["Another cut of this face gives 1.05 J/m².", "The remaining notes are on the crystal's structure and ground state.", "DFT often gives a metal weak moments that the real one lacks, so this one's may not be real."]}, "run_times": {"this_property": ["The learned potential PET-OMat, first guess at the structure, which DFT may not use (7 atoms): 12 s on 4 vCPUs (AMD EPYC).", "The learned potential PET-OMat, screening and relaxations of candidate slabs, 3 runs (at most 96 atoms): from 46 s (1 face) to 2.4 min (14 faces) on 16 vCPUs, summing to 4.0 min.", "r²SCAN relaxation in a fixed cell (14 atoms, 72 k-points, spin-polarised, cell with vacuum, 5 steps): 8.1 min on 4 vCPUs (AMD EPYC 7R43).", "r²SCAN single point (14 atoms, 156 k-points, spin-polarised, cell with vacuum): 12 min on 4 vCPUs (AMD EPYC 7R43).", "r²SCAN single point (7 atoms, 1,092 k-points, spin-polarised): 6 s on one H100 GPU.", "r²SCAN relaxation in a fixed cell, 5 runs (spin-polarised, cell with vacuum): from 3.4 min (21 atoms, 32 k-points, 6 steps) to 40 min (42 atoms, 20 k-points, 7 steps) on 16 vCPUs, summing to 78 min.", "r²SCAN single point, 10 runs (spin-polarised): from 79 s (7 atoms, 1,080 k-points) to 26 min (42 atoms, 42 k-points, cell with vacuum) on 16 vCPUs, summing to 76 min.", "Together these used 43 vCPU-hours and 6 s of an H100.", "These runs were for 6 cuts of its faces together."]}}